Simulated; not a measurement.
{"formula": "La12Co5Pt", "space_group": "C2/m", "property": "relaxed structure and formation energy", "method": {"name": "r²SCAN+rVV10", "program": "dft", "known_error": "On layered crystals in our tests, it missed measured formation enthalpies by 0.08 eV per atom and volumes by 1.9% on average. Its competing phases and elements may have used any of our builds. Put on one zero, their energies agreed within 0.13 meV per atom in nine of ten, but about one magnetic run in fifty ended in another state."}, "notes": ["A learned potential took the relaxation's first steps, and DFT finished it. No distortion of lower symmetry was looked for, except any that an order of spins or orbitals brings, so the crystal may be unstable against one.", "The values with spin–orbit coupling rest on a further run, with no atom moved and the spins started along c. All the others leave it out.", "The hull is built from a list of measured and predicted phases of these elements, in the same method. Most of those were relaxed by a learned potential and then loosely by DFT, which in a few left the potential's cell as it was.", "In our tests the cohesive energies of 22 transition metals missed by 0.4 eV per atom on average, and a compound carries its elements' errors in proportion.", "The states at the Fermi level are averaged over about 0.1 eV.", "A label such as La1 counts that element's sites, in the structure's order.", "Our list of phases has no other structure of this formula, so none was compared.", "r²SCAN puts the magnetic metals Cr, Fe and Co too low in energy beside many of their compounds, so one that has been made can seem unstable, most of all where that element is among its competing phases. In our tests, the formation energies of CoSb, Co₂P, Zr₂Co, HfCo₂, FeGe, FeSi and Cr₃Si lay about 0.1 to 0.2 eV per atom above measured ones, but those of Pt's alloys with Cr or Fe (CrPt₃, FePt, FePt₃ and Fe₃Pt) lay about as far below."], "caution": "Some of these results are doubtful; see the notes after them.", "structure": {"cell": {"a": 7.102, "b": 12.348, "c": 12.739, "beta": 100.25}, "sites": [["La", "4i", 0.1837, 0, 0.6174], ["La", "4i", 0.373, 0, 0.1189], ["La", "8j", 0.1335, 0.1653, 0.8887], ["La", "8j", 0.2112, 0.3235, 0.6178], ["Co", "2a", 0, 0, 0], ["Co", "4g", 0, 0.3346, 0], ["Co", "4h", 0, 0.1664, 0.5], ["Pt", "2d", 0, 0.5, 0.5]], "relaxed_in": "r²SCAN+rVV10", "before_relaxation": {"source": "a calculated one from the Alexandria database", "space_group": "C2/m", "cell": {"a": 7.148, "b": 12.377, "c": 13.121, "beta": 100.4}, "sites": [["La", "4i", 0.1877, 0, 0.616], ["La", "4i", 0.3732, 0, 0.1153], ["La", "8j", 0.1302, 0.166, 0.889], ["La", "8j", 0.214, 0.3245, 0.6161], ["Co", "2a", 0, 0, 0], ["Co", "4g", 0, 0.3342, 0], ["Co", "4h", 0, 0.1666, 0.5], ["Pt", "2d", 0, 0.5, 0.5]]}}, "values": {"formation_energy_eV_per_atom": -0.062, "energy_above_hull_meV_per_atom": 125, "cohesive_energy_eV_per_atom": 4.61, "band_gap_eV": 0.0, "states_at_fermi_level_per_eV_per_atom": 0.93, "unenhanced_sommerfeld_coefficient_mJ_per_K2_per_mol_of_atoms": 2.2, "density_g_per_cm3": 6.51, "volume_Å3_per_atom": 30.54, "magnetic_order": "ferromagnetic", "kind_of_order_is_decided_in_this_method": true, "net_moment_μB_per_formula_unit": 1.17, "formation_energy_with_spin_orbit_eV_per_atom": -0.059, "band_gap_with_spin_orbit_eV": 0.0, "states_at_fermi_level_with_spin_orbit_per_eV_per_atom": 0.93, "dimensions_of_bonding": 2, "is_polar": false, "nearest_neighbours_Å": {"La–Co": 2.73, "La–Pt": 2.91}, "neighbours": {"La1 and La4": "2 Co at 2.73 to 2.75 Å, 1 Pt at 2.91 Å and 10 La at 3.60 to 4.18 Å", "La2": "3 Co (2 at 2.79 and 1 at 2.81 Å) and 3 La (2 at 3.73 and 1 at 3.79 Å)", "La3": "3 Co (1 at 2.73, 1 at 2.75 and 1 at 2.79 Å) and 3 La (1 at 3.67, 1 at 3.68 and 1 at 3.73 Å)", "Co1 and Co2": "6 La at 2.73 to 2.81 Å [octahedron, angles 83 to 97°]", "Co3": "6 La (4 at 2.73 and 2 at 2.75 Å) [octahedron, angles 82 to 94°]", "Pt": "6 La at 2.91 Å [octahedron, angles 83 to 97°]"}, "lowest_mixture_of_other_formulas": [{"formula": "La4Co", "space_group": "I4_1/amd", "share_of_atoms": 0.432, "formation_energy_eV_per_atom": -0.035, "structure_is_from": "Alexandria"}, {"formula": "LaCo", "space_group": "P6_3/mmc", "share_of_atoms": 0.383, "formation_energy_eV_per_atom": -0.054, "structure_is_from": "our own calculations"}, {"formula": "La7Pt3", "space_group": "P6_3mc", "share_of_atoms": 0.185, "formation_energy_eV_per_atom": -0.814, "structure_is_from": "the Materials Project"}], "energy_above_that_mixture_meV_per_atom": 125}, "notes_on_the_results": {"notes": ["The strongest bonds, judged by their lengths, form layers, and the shortest contact between those is La–La at 4.08 Å.", "The formation energy is relative to double hcp La, ferromagnetic fcc Co (lower in r²SCAN+rVV10 than its usual form) and fcc Pt.", "DFT often gives a metal weak moments that the real one lacks, so this one's may not be real."]}, "run_times": {"relaxation_and_ground_state": ["The learned potential PET-OMat, first guess at the structure, which DFT may not use (18 atoms): 13 s on 4 vCPUs (AMD EPYC).", "r²SCAN+rVV10 single point, 14 runs (18 atoms): from 15 s (105 k-points, light settings) to 3.8 min (105 k-points, spin-polarised, light settings) on 16 vCPUs, summing to 16 min.", "r²SCAN+rVV10 relaxation (18 atoms, 75 k-points, spin-polarised, 5 steps): 2.4 min on 16 vCPUs (Intel Xeon).", "r²SCAN+rVV10 single point with band energies (18 atoms, 196 k-points, bands at 151 k-points, spin-polarised): 4.4 min on 16 vCPUs (Intel Xeon).", "r²SCAN+rVV10 single point with density of states (18 atoms, 45 k-points, 360-point k-mesh for the density of states, spin-polarised): 2.6 min on 16 vCPUs (Intel Xeon).", "r²SCAN+rVV10+SOC single point with density of states (18 atoms, 45 k-points, 360-point k-mesh for the density of states): 6.2 min on 16 vCPUs (Intel Xeon).", "Together these used 8.5 vCPU-hours."]}}